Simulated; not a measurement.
{"formula": "Cu2MnGaS4", "space_group": "I-42m", "property": "optical response and colour of a metal", "method": {"name": "r²SCAN", "program": "dft", "known_error": "In our tests on 21 metals, its reflectance near 633 nm missed the measured one by 4 percentage points in the median, but by 19 to 28 in copper, TiN and AuAl₂, and in an earlier test by 38 in VN."}, "notes": ["The spectrum is that of independent particles, without local fields or spin–orbit coupling. The free electrons' damping isn't calculated, but taken as 0.1 eV. The transitions between bands are smeared by 0.1 eV, and their lifetimes, which would smooth peaks and dips, are left out.", "A reflectance is a flat surface's at normal incidence, and the colour is that of its mirror reflection in daylight. They and ε are means over polarisations. The film is free-standing and has that mean ε, and the sunlight is AM1.5G. The sphere is far smaller than the wavelength, and a value for a range is a mean over photon energy.", "r²SCAN puts the filled d bands of Cu too high, so any transitions from them begin too low, in a true metal by some tenths of an eV. These are the figures of the magnetic order that is given, and can change much with that order. The plasma energy and colour can be far off if the moments are false.", "The lowest plasmon is taken as the first energy at which ε₁ rises through zero with an ε₂ under 2, or under 5 if that zero is sharp. The strongest peak of energy loss can lie far higher.", "The remaining notes are on the crystal's structure and ground state.", "Without a U, r²SCAN can turn an insulating sulfide or selenide with moments into a metal, as r²SCAN did GaV₄S₈ in our tests, though most such metals had no gap in HSE06 either.", "r²SCAN can give a metal moments that are too large, or that the real one lacks, and can choose the wrong order."], "caution": "The crystal's structure or ground state is in some doubt; see the notes after the results.", "structure": {"cell": {"a": 5.346, "c": 10.558}, "sites": [["Cu", "4d", 0, 0.5, 0.25], ["Mn", "2a", 0, 0, 0], ["Ga", "2b", 0, 0, 0.5], ["S", "8i", 0.2438, 0.2438, 0.3714]], "relaxed_in": "r²SCAN", "starting_structure": "a calculated one from the Alexandria database"}, "values": {"unscreened_plasma_energy_of_free_electrons_eV": 2.4, "least_unscreened_plasma_energy_over_polarisations_eV": 2.22, "polarisation_of_plasmon_and_onset": "across c", "lowest_plasmon_eV": 1.31, "interband_onset_eV": null, "width_of_clear_window_above_plasmon_eV": 1.24, "reflectance_percent": {"450 nm": 23, "550 nm": 17, "633 nm": 13, "650 nm": 13}, "permittivity_at_633_nm": {"ε1": 4.6, "ε2": 0.56}, "interband_ε2": {"0.5 eV": 17, "0.75 eV": 5.9, "1 eV": 2.2, "1.25 eV": 1.1, "1.5 eV": 0.64, "2 eV": 0.52, "3 eV": 3.3, "5 eV": 4.7}, "colour_CIELAB": {"L*": 48, "a*": -1, "b*": -12, "C*": 12}, "sunlight_absorbed_by_an_opaque_piece_percent": 73, "daylight_through_a_10_nm_film_percent": 87, "width_of_hyperbolic_range_eV": 0.0, "absorption_of_a_small_sphere_in_water_um2_per_um3": {"400 to 700 nm": 3.3, "700 to 1350 nm": 16}, "mean_interband_ε2_from_800_to_2500_nm": 4.1}, "ground_state": {"method": "r²SCAN", "program": "dft", "energy_above_hull_meV_per_atom": 8, "magnetic_order": "ferromagnetic"}, "notes_on_the_results": {"notes": ["The free electrons' plasma energy is 2.40 eV (2.5 across c and 2.2 along c). The plasmon is given for light polarised across c, where the crystal conducts best. With the transitions between bands, the lowest plasmon lies at 1.31 eV, where that polarisation's ε₁ rises through zero and ε₂, with the free electrons' part, is 1.2. By axis, the lowest plasmons are: 1.31 eV across c and 1.23 eV along c.", "Up to 8 eV, the mean ε₂ of the transitions between bands has local peaks of 5.4 at 3.4 eV, 7.9 at 5.8 eV and 7.2 at 7.2 eV. For light polarised across c, the ε₂ of the transitions between bands is already over 1 at 0.3 eV, the lowest energy that is looked at, so no onset is given. But it falls under 1 higher up. Counting only energies below 5 eV, it stays there longest from 1.30 eV, and that stretch ends at 2.56 eV. It stays under 1 from the plasmon up to 2.56 eV, which is a clear window of 1.24 eV.", "Between 0.5 and 5 eV, a small sphere of it in water absorbs with its most prominent peak at 1.06 eV, where its cross-section for each volume is 44 μm² per μm³ and ε is −3.4 + 2.5i for the polarisation that absorbs most. The sphere's plasmon needs ε₁ near −3.5 and a small ε₂.", "From 1.23 eV to 1.31 eV, ε₁ is negative for one polarisation and positive for another. But to count as hyperbolic it has to be larger in size than ε₂ in both, and no such range is 0.05 eV wide. Within that stretch it comes nearest at 1.27 eV, where ε is −0.50 + 1.4i across c and 0.51 + 1.1i along c.", "The remaining notes are on the crystal's structure and ground state.", "The Mn ions lie on a symmetry axis and, by a rough count from the net moment, may have their d level partly filled. Uniform strains that split it led to no clearly lower state, but no run started from a Jahn–Teller distortion that alternates from ion to ion. So r²SCAN could have missed a gap that needs such a distortion, or an order of the orbitals or charges."]}, "run_times": {"this_property": ["r²SCAN single point with independent-particle optics (8 atoms, 600 k-points, 50 empty bands, spin-polarised): 24 min on 4 vCPUs (AMD EPYC)."]}}